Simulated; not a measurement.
{"reaction": "HfCp2Me2 + HF → HfCp2MeF + CH4", "what": "Exchange of Me in bis(cyclopentadienyl)dimethylhafnium with HF, in the gas", "ligands": {"Cp": "cyclopentadienyl", "Me": "methyl"}, "about": "Each species is calculated as one uncharged molecule in vacuum, in its lowest form found, whatever its form in a real solid, liquid or vapour. Molecules are chosen to fill series, and some have never been made.", "series": ["Exchange of Me in MCp2Me2 with HF, in the gas", "Exchange of Me in HfCp2Me2 with a co-reactant, in the gas"], "method": {"program": "The DFT code, in Gaussian basis sets, with all electrons and scalar relativity (X2C).", "structures": "Shapes, conformers and spins were searched with the learned potential OrbMol-v2. The lowest few of each spin were then relaxed in PBE0-D3(BJ), which also gave the harmonic vibrations. That used x2c-TZVPPall on C and H, and the energies' basis on other atoms.", "energies": "Single points on those structures, each with a search for lower electronic states, in x2c-TZVPPall (quadruple zeta from K on) with added diffuse functions, and with no counterpoise correction. Open shells are unrestricted, and so is a singlet where that lowers it. Each species has the spin that is lowest in ωB97M-V, which is the main method. ωB97M(2) is a double hybrid.", "CCSD(T)": "On restricted Hartree–Fock orbitals, in x2c-TZVPPall, plus MP2's change on going to x2c-QZVPPall with added diffuse functions. Hf to Hg instead have cc-pwCVTZ-PP and cc-pwCVQZ-PP, with core potentials. The valence is correlated, with any shells just under it, and the rest is frozen. It isn't extrapolated to a complete basis.", "thermal_terms": "An ideal gas at 1 bar, of rigid rotors with PBE0-D3(BJ)'s unscaled harmonic vibrations. The entropy of modes under about 100 cm⁻¹ is damped by Grimme's formula. Only one conformer counts, so entropies and free energies of floppy molecules are rough. All the methods share these terms, and the spin–orbit shift.", "charges_and_bond_orders": "Intrinsic charges and spin populations come from the DFT code's own form of intrinsic atomic orbitals, and bond orders are Wiberg–Mayer indices in similar orbitals.", "spin_orbit_coupling": "Its shift is that of self-consistent two-component PBE0, in a triple-zeta basis with spin–orbit core potentials on heavy atoms. A light degenerate radical has its first-order lowering instead, and a free F, Cl or Br atom has its hydride's shift plus that lowering (an atom's from the DFT code's built-in PBE atom)."}, "check_against_measurements": "On 30 measured exchange enthalpies (nearly all the mean, per ligand, of replacing all of a centre's halides, methyls or hydrides with HF or water), ωB97M-V is off by a mean of 5 kJ/mol (11%), and passes the marks that were set beforehand. Its changes between like molecules are 19% off, and 58 of the 58 clear ones have the right sign. The other methods' mean errors are PBE0-D3(BJ) 15% on 32, r²SCAN-D4 10% on 32, ωB97M(2) 9.7%, CCSD(T) 7.6%. Cases that the two ωB97M functionals were probably fitted to don't count for those.", "check_of_the_search": "Of 139 random reactions that were searched again, with 2.5 times the effort and other random starts, 0 of 263 species and 2 of 32 saddles came out over 4 kJ/mol lower. The largest fall in a barrier was 41 kJ/mol (13%). The reaction enthalpies moved by a mean of 0.1 kJ/mol (0.04%). That leaves out 1 whose repeat hadn't ended.", "products_less_reactants": {"enthalpy_at_298_K_kJ_per_mol": {"ωB97M-V": -212.1, "PBE0-D3(BJ)": -207.1, "r²SCAN-D4": -222.8, "ωB97M(2)": -211.1, "CCSD(T)": -215.7}, "agreement": "The 5 values agree on its sign. They span 16 kJ/mol, or 7% of ωB97M-V's.", "its_parts_kJ_per_mol": {"ωB97M-V electronic energy": -217.9, "spin–orbit shift": 0.3, "PBE0-D3(BJ) zero-point energy": 7.2, "heating to 298 K": -1.7}, "PBE0-D3(BJ)_entropy_at_298_K_J_per_mol_K": 1, "ωB97M-V_Gibbs_energy_at_1_bar_kJ_per_mol": {"298 K": -212, "500 K": -212, "700 K": -210}, "D3(BJ)_dispersion's_part_of_PBE0's_value_kJ_per_mol": 8.5}, "barrier": {"path": "One step, in the reactant's spin, in which one molecule of the co-reactant binds to the centre, and passes a hydrogen to the leaving ligand's donor atom. No other mechanism was searched, and one may be faster. Any complex of the two reactants isn't calculated here. Where a Lewis acid meets a base such as NH3 or H2O, the barrier from their complex can be higher by 100 kJ/mol or more.", "search": "It's the lowest found in 32 tries with the learned potential OrbMol-v2, refined in PBE0-D3(BJ). It was followed downhill to both sides in PBE0-D3(BJ) too.", "check_against_measurements": "This kind of step is unchecked, as the check had no such case. A check on 9 measured activation energies (of β-hydride elimination from alkyls of B, Al and Ga, and of the decay of SiH4, Si2H6 and GeH4) missed its marks, as only 5 gave a saddle in PBE0. With ωB97M-V added for such saddles, 9 of the same cases give one, and ωB97M-V is off by a mean of 10 kJ/mol (6.3%), and most on Si2H6, whose saddle lies under its products. Its changes between like molecules are 83% off, and too few are clear for a verdict.", "notes": ["The saddle lies below the separate reactants, which first bind to each other."], "from_the_separate_reactants_to_the_saddle_without_tunnelling": {"enthalpy_at_298_K_kJ_per_mol": {"ωB97M-V": -0.4, "PBE0-D3(BJ)": -1.4, "r²SCAN-D4": -10.2, "ωB97M(2)": 2.4, "CCSD(T)": 5.1}, "agreement": "The 5 values disagree on its sign. They span 15 kJ/mol.", "its_parts_kJ_per_mol": {"ωB97M-V electronic energy": -0.1, "spin–orbit shift": 0.4, "PBE0-D3(BJ) zero-point energy": 5.5, "heating to 298 K": -6.2}, "PBE0-D3(BJ)_entropy_at_298_K_J_per_mol_K": -151, "ωB97M-V_Gibbs_energy_at_1_bar_kJ_per_mol": {"298 K": 45, "500 K": 76, "700 K": 107}, "D3(BJ)_dispersion's_part_of_PBE0's_value_kJ_per_mol": -8.6}, "saddle_in_PBE0-D3(BJ)": {"imaginary_wavenumber_cm⁻¹": 224, "breaking": [{"bond": "F–H", "length_Å": 1.045, "order": 0.47}, {"bond": "Hf–C", "length_Å": 2.399, "order": 0.52}], "forming": [{"bond": "C–H", "length_Å": 1.523, "order": 0.29}, {"bond": "Hf–F", "length_Å": 2.562, "order": 0.17}], "moving_hydrogen's_intrinsic_charge_e": 0.39, "centre's_intrinsic_charge_e": 1.34, "atoms_Å": "Hf 0.000 0.000 0.000; C -0.671 2.339 -0.457; C 0.625 2.441 0.088; C 0.572 2.016 1.426; C -0.765 1.674 1.725; C -1.534 1.879 0.567; H -0.951 2.582 -1.470; H 1.510 2.733 -0.452; H 1.409 1.942 2.103; H -1.127 1.307 2.671; H -2.597 1.720 0.482; C -0.175 -1.703 -1.824; C -0.985 -0.604 -2.195; C -2.075 -0.553 -1.304; C -1.924 -1.592 -0.365; C -0.756 -2.310 -0.699; H 0.744 -1.997 -2.305; H -0.790 0.074 -3.009; H -2.879 0.166 -1.332; H -2.580 -1.803 0.464; H -0.362 -3.156 -0.159; C -0.050 -1.105 1.979; H 0.586 -0.623 2.727; H -1.055 -1.167 2.410; H 0.305 -2.134 1.866; C 2.304 -0.649 0.159; H 3.253 -0.539 -0.384; H 2.498 -0.232 1.150; H 2.159 -1.726 0.265; F 1.571 0.668 -1.910; H 1.965 0.133 -1.103"}}, "rates": {"method": "Transition-state theory for this one path, with no tunnelling or recrossing, for a free precursor molecule in 100 Pa of the co-reactant. It's capped where the step or its reverse would outrun the collisions of hard spheres 5 Å across. Where the two bind by over about 90 kJ/mol, most of the precursor can be held as their complex, and reacts more slowly than this. It's the forward rate alone, in the high-pressure limit, so a small molecule at a reactor's pressure can be far slower, and a surface far faster. The rates aren't checked against measurements, and an error of 10 kJ/mol changes one 8-fold at 300 °C. The methods share their entropies, whose error can be tenfold too, and isn't in the spread.", "200 °C": {"log10_of_the_rate_per_s": {"ωB97M-V": 2.1, "PBE0-D3(BJ)": 2.2, "r²SCAN-D4": 3.2, "ωB97M(2)": 1.8, "CCSD(T)": 1.5}, "spread_across_methods_in_powers_of_ten": 1.7, "in_ωB97M-V": {"set_by": "the saddle", "ΔH_kJ_per_mol": -2, "log10_of_the_prefactor_of_exp(−ΔH/RT)_per_s": 1.9}}, "300 °C": {"log10_of_the_rate_per_s": {"ωB97M-V": 2.1, "PBE0-D3(BJ)": 2.2, "r²SCAN-D4": 3.0, "ωB97M(2)": 1.9, "CCSD(T)": 1.6}, "spread_across_methods_in_powers_of_ten": 1.4, "in_ωB97M-V": {"set_by": "the saddle", "ΔH_kJ_per_mol": -3, "log10_of_the_prefactor_of_exp(−ΔH/RT)_per_s": 1.9}}, "400 °C": {"log10_of_the_rate_per_s": {"ωB97M-V": 2.2, "PBE0-D3(BJ)": 2.2, "r²SCAN-D4": 2.9, "ωB97M(2)": 2.0, "CCSD(T)": 1.7}, "spread_across_methods_in_powers_of_ten": 1.2, "in_ωB97M-V": {"set_by": "the saddle", "ΔH_kJ_per_mol": -3, "log10_of_the_prefactor_of_exp(−ΔH/RT)_per_s": 1.9}}}, "species": [{"species": "HfCp2Me2", "name": "bis(cyclopentadienyl)dimethylhafnium", "formula": "C12H16Hf", "spin": "singlet", "starts_relaxed": {"by the learned potential": 32, "by DFT, until clearly higher": 1}, "in_PBE0-D3(BJ)": {"bonds_to_the_centre": [{"ligand": "Cp", "count": 2, "binds": "by 5 of its 5 possible donor atoms", "distances_Å": {"Hf–C": [2.488, 2.497, 2.52, 2.522, 2.531]}, "sum_of_those_bonds'_orders": 1.21, "ligand's_intrinsic_charge_e": -0.27}, {"ligand": "Me", "count": 2, "distances_Å": {"Hf–C": 2.247}, "bond_order": 0.82, "relaxed_force_constant_N_per_m": 174, "ligand's_intrinsic_charge_e": -0.39}], "angles_degrees": {"C–Hf–C": [98], "C–Hf–Cp": [105], "Cp–Hf–Cp": [133]}, "centre's_charge_e": {"intrinsic": 1.31, "Bader": 2.19}, "dipole_moment_D": 1.89, "highest_filled_level_eV": -6.86, "orbital_gap_eV": 6.06, "zero_point_energy_kJ_per_mol": 627.8, "entropy_at_298_K_J_per_mol_K": 491, "strongest_harmonic_infrared_bands_[cm⁻¹,km/mol]": [[819, 164], [828, 183], [1044, 48], [1176, 47], [3097, 55]], "atoms_Å": "Hf 0.000 0.000 0.000; C -0.394 2.349 -0.750; C 0.907 2.344 -0.211; C 0.804 2.094 1.172; C -0.558 1.952 1.493; C -1.303 2.098 0.305; H -0.653 2.520 -1.783; H 1.824 2.482 -0.762; H 1.630 1.996 1.859; H -0.960 1.740 2.471; H -2.377 2.049 0.221; C 0.063 -1.572 -1.969; C -0.755 -0.478 -2.322; C -1.916 -0.526 -1.514; C -1.803 -1.637 -0.658; C -0.580 -2.280 -0.937; H 1.025 -1.807 -2.395; H -0.541 0.251 -3.087; H -2.742 0.167 -1.551; H -2.515 -1.934 0.096; H -0.190 -3.145 -0.424; C -0.343 -0.993 1.986; H 0.316 -0.561 2.747; H -1.367 -0.899 2.365; H -0.125 -2.064 1.929; C 2.192 -0.460 -0.184; H 2.648 -0.112 -1.117; H 2.755 0.000 0.634; H 2.360 -1.541 -0.134"}}, {"species": "HF", "name": "hydrogen fluoride", "formula": "HF", "smiles": "F", "spin": "singlet"}, {"species": "HfCp2MeF", "name": "bis(cyclopentadienyl)fluoro(methyl)hafnium", "formula": "C11H13FHf", "spin": "singlet", "starts_relaxed": {"by the learned potential": 32, "by DFT, until clearly higher": 1}, "in_PBE0-D3(BJ)": {"bonds_to_the_centre": [{"ligand": "Cp", "count": 1, "binds": "by 5 of its 5 possible donor atoms", "distances_Å": {"Hf–C": [2.504, 2.512, 2.513, 2.518, 2.523]}, "sum_of_those_bonds'_orders": 1.19, "ligand's_intrinsic_charge_e": -0.28}, {"ligand": "Cp", "count": 1, "binds": "by 5 of its 5 possible donor atoms", "distances_Å": {"Hf–C": [2.488, 2.512, 2.522, 2.527, 2.528]}, "sum_of_those_bonds'_orders": 1.19, "ligand's_intrinsic_charge_e": -0.28}, {"ligand": "Me", "count": 1, "distances_Å": {"Hf–C": 2.249}, "bond_order": 0.83, "relaxed_force_constant_N_per_m": 175, "ligand's_intrinsic_charge_e": -0.38}, {"ligand": "F", "count": 1, "distances_Å": {"Hf–F": 1.927}, "bond_order": 0.81, "relaxed_force_constant_N_per_m": 344, "ligand's_intrinsic_charge_e": -0.51}], "angles_degrees": {"C–Hf–Cp": [104], "C–Hf–F": [98], "Cp–Hf–Cp": [131], "Cp–Hf–F": [108]}, "centre's_charge_e": {"intrinsic": 1.44, "Bader": 2.32}, "dipole_moment_D": 2.56, "highest_filled_level_eV": -6.86, "orbital_gap_eV": 6.17, "zero_point_energy_kJ_per_mol": 542.4, "entropy_at_298_K_J_per_mol_K": 479, "strongest_harmonic_infrared_bands_[cm⁻¹,km/mol]": [[593, 84], [824, 269], [830, 78], [1044, 52], [3100, 45]], "atoms_Å": "Hf 0.000 0.000 0.000; C 1.541 1.902 -0.562; C 2.356 0.842 -0.117; C 2.087 0.629 1.251; C 1.104 1.555 1.651; C 0.762 2.341 0.530; H 1.517 2.307 -1.561; H 3.043 0.271 -0.723; H 2.521 -0.143 1.867; H 0.676 1.640 2.636; H 0.033 3.137 0.514; C -2.060 -0.900 -1.157; C -1.019 -0.965 -2.096; C -0.608 0.353 -2.387; C -1.434 1.237 -1.650; C -2.321 0.464 -0.884; H -2.554 -1.742 -0.699; H -0.562 -1.867 -2.470; H 0.172 0.635 -3.077; H -1.381 2.315 -1.667; H -3.062 0.839 -0.195; C -1.242 -0.213 1.863; H -0.606 -0.519 2.700; H -1.758 0.701 2.171; H -2.006 -0.986 1.734; F 0.797 -1.754 0.017"}}, {"species": "CH4", "name": "methane", "formula": "CH4", "smiles": "C", "spin": "singlet"}], "run_times": ["search over shapes, conformers and spins, with the learned potential OrbMol-v2, 4 runs (2 to 29 atoms): 10 to 237 s each on 4 vCPUs (AMD EPYC).", "PBE0-D3(BJ) relaxations and vibrations, in the DFT code, 2 runs (26 to 29 atoms): 195 to 218 s each on 16 vCPUs (AMD EPYC).", "single points in four functionals, with PBE0's charges and bond orders, in the DFT code, 3 runs (26 to 31 atoms): 126 to 207 s each on 16 vCPUs (AMD EPYC).", "PBE0-D3(BJ) relaxations and vibrations, in the DFT code, 2 runs (2 to 5 atoms): 4 to 7 s each on 4 vCPUs (AMD EPYC).", "single points in four functionals, with PBE0's charges and bond orders, in the DFT code, 2 runs (2 to 5 atoms): 9 to 14 s each on 4 vCPUs (AMD EPYC).", "PBE0 single points without and with spin–orbit coupling, in the DFT code, 2 runs (29 to 31 atoms): 20 to 22 s each on 16 vCPUs (AMD EPYC).", "CCSD(T) in a triple-zeta basis, and MP2 in a quadruple-zeta one, in the DFT code (29 atoms): 75 s on one H100.", "PBE0 single points without and with spin–orbit coupling, in the DFT code, 2 runs (2 to 5 atoms): 3 s each on 4 vCPUs (AMD EPYC).", "CCSD(T) in a triple-zeta basis, and MP2 in a quadruple-zeta one, in the DFT code, 2 runs (2 to 5 atoms): 3 to 5 s each on 4 vCPUs (AMD EPYC).", "PBE0 single points without and with spin–orbit coupling, in the DFT code (26 atoms): 20 s on 8 vCPUs (AMD EPYC).", "CCSD(T) in a triple-zeta basis, and MP2 in a quadruple-zeta one, in the DFT code, 2 runs (26 to 31 atoms): 64 to 100 s each on one H200.", "search for the saddle point, with the learned potential OrbMol-v2 (31 atoms): 941 s on 4 vCPUs (AMD EPYC).", "PBE0-D3(BJ) saddle search and vibrations, in the DFT code (31 atoms): 759 s on 16 vCPUs (AMD EPYC)."]}